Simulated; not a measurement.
{"formula": "Te", "space_group": "R-3", "property": "point defect", "of": {"defect": "interstitial Cu"}, "method": {"name": "r²SCAN+rVV10 supercell at one k-point, searched from several starting structures in PBEsol, corrected for its size, and set against HSE06's band edges", "program": "VASP 6.6.1, with our DFT code for the band edges and the permittivity, and pydefect 0.10.1 for the correction"}, "notes": ["Charges from +3 to −1 were calculated, in a supercell of 48 atoms whose images lie 12.2 Å apart. There, at one mean-value k-point, away from Γ, VASP relaxed 14 defect structures with PBEsol, and then, with r²SCAN+rVV10, the best at each charge that the defect held. A relaxation stops, often at its first step in the second functional, once it is predicted to gain under 4 meV more in the first or 8 meV in the second, and that gain is counted. One that runs out of steps may have up to 50 meV left. The size correction (after Kumagai and Oba) uses a static permittivity of 20 to 68 by axis.", "Where Cu has a partly filled d or f shell, its levels are less sure, since r²SCAN misplaces such a shell.", "Each charge's spin was chosen at a k-point that splits degenerate levels, and in PBEsol unless another came close there, so a higher one may be the true one. Only the nearest neighbours are listed, so longer bonds may be left out.", "The remaining notes are on the crystal's structure and ground state.", "Without spin–orbit coupling, a narrow gap in r²SCAN+rVV10 of a compound of Sb, Te, Hg or Tl can be too wide as well as too narrow."], "caution": "Some of these results are doubtful; see the notes after them.", "structure": {"cell": {"a": 12.228, "c": 4.813}, "sites": [["Te", "18f", 0.0377, 0.2191, 0.1476]], "relaxed_in": "r²SCAN+rVV10", "starting_structure": "a calculated one from the Alexandria database"}, "values": {"host_band_gap_eV": 0.89, "stable_charges": [1, -1], "further_charges_may_be_stable": true, "transition_levels": [{"charges": "+1/-1", "above_valence_band_eV": 0.5, "below_conduction_band_eV": 0.39}], "formation_energy_with_fermi_level_at_valence_band_top_eV": {"+1": 0.21, "0": 0.77, "-1": 1.21}, "formation_energy_with_fermi_level_in_mid_gap_eV": 0.66, "growth_for_these_energies": {"favours_the_defect": "most", "chemical_potentials_from_elements_at_0_K_eV": {"Cu": -0.14}, "in_equilibrium_with": ["the phases into which the crystal would decompose, in its place", "elemental Te", "solid CuTe from the Materials Project"]}, "capture_of_a_carrier": {"charge_before": 0, "captures": "electron", "zero_phonon_line_eV": 0.46, "relaxation_energy_eV": 0.17, "mean_phonon_energy_meV": 12, "huang_rhys_factor": 14.4, "classical_barrier_to_nonradiative_capture_eV": 0.13, "emission_peak_if_radiative_eV": 0.29, "emission_width_at_300_K_eV": 0.22}}, "ground_state": {"method": "r²SCAN+rVV10", "program": "our DFT code", "energy_above_hull_meV_per_atom": 27, "magnetic_order": "none"}, "notes_on_the_results": {"notes": ["Aligned by the mean electrostatic potential, HSE06's valence-band top lies 0.19 eV below r²SCAN+rVV10's, and its conduction-band bottom 0.13 eV above r²SCAN+rVV10's, whose gap is 0.58 eV with the supercell's settings. These values leave out spin–orbit coupling, which narrows the ground state's gap by 0.02 eV. Unless it is said below, a deep level stays put while those edges move, so its depth changes by that edge's shift.", "The level (+1/−1) takes more than one electron at once, but there the charge 0 lies 0.07 eV higher, so near that a negative U isn't shown.", "At a charge of +1, it has 5 Te at 2.53 to 2.89 Å. At a charge of −1, it has 5 Te at 2.51 to 2.80 Å, and one Te atom has moved 1.2 Å away from it.", "These energies put the crystal 24 meV per atom above its competing phases of other formulas, which is within the functional's error, so it is taken as level with them, which narrows the chemical potentials' range or fixes them. From its element at 0 K, whatever else that would form, it costs 0.14 eV less.", "At a charge of 0 the defect can capture an electron from the conduction-band bottom, which frees 0.46 eV. The atoms then move, by 5.6 amu^½ Å in mass-weighted distance, and give 0.17 eV to phonons, so the emission peaks at 0.29 eV. By the forces that set off that motion, the phonons' mean energy is 12 meV, and so the Huang–Rhys factor is 14. That makes the band 0.10 eV wide at half its height in the cold, and 0.22 eV at 300 K. The two states' parabolas cross 0.13 eV up, which is the classical barrier to capture without light. Any error in HSE06's gap passes into these energies. This capture is at the level (0/−1), 0.43 eV above the valence-band top and 0.46 eV below the conduction-band bottom. That isn't among the levels above, since the state at a charge of 0 misses being stable by 0.07 eV where it comes nearest. In that state, with one unpaired electron and 61% of the atoms' spin on three Te, it has 5 Te at 2.52 to 2.80 Å, and one Te atom has moved 1.0 Å away from it. Stiff modes rule the phonons' mean energy, so the Huang–Rhys factor is a lower bound. In our tests in GaN, this method's emission peaks were 0.15 to 0.9 eV too low.", "These further numbers aren't settled. A state at a charge of +2 isn't counted, since a carrier is too loosely held for this method to be trusted on its energy. If it is counted, then by r²SCAN+rVV10's own states, at +3, +2, +1, 0 and −1, (+2/+1) lies 0.14 eV above the valence-band top. A carrier in a wide orbital is counted from its band edge there, and moves with it from r²SCAN to HSE06. The energy of so spread a hole depends on the cell. At its one k-point, the perfect crystal's highest filled level lies 0.14 eV below the valence-band top.", "The remaining notes are on the crystal's structure and ground state.", "The crystal lies 27 meV per atom above another structure of this formula, a measured one (COD 9008580) in space group P3_221, whose strongest bonds, judged by their lengths, form chains."], "on_the_method": {"known_error": "This sort of defect wasn't checked systematically, but donors' levels deeper than 0.1 eV were 0.4 eV from measured ones on average, and anion vacancies' 0.6 eV; formation energies were 0.5 eV off for Schottky and Frenkel pairs, nearly all in halides, and a like calculation of neutral oxygen vacancies was 0.8 eV off."}}, "run_times": {"this_property": ["Our DFT code, r²SCAN single point, 2 runs (6 atoms): 6 s (54 k-points) and 9 s (200 k-points) on 4 vCPUs (AMD EPYC).", "Our DFT code, r²SCAN single point with band energies, 6 runs (6 atoms, 112 k-points): from 7 s (bands at 23 k-points) to 18 s (bands at 135 k-points) on 4 vCPUs (AMD EPYC), summing to 63 s.", "Our DFT code, HSE06 single point with band energies (6 atoms, 112 k-points, bands at 12 k-points): 2.9 min on 16 vCPUs (AMD EPYC).", "Our DFT code, r²SCAN single point with band energies (6 atoms, 112 k-points, bands at 4 k-points): 7 s on 4 vCPUs (AMD EPYC).", "Our DFT code, r²SCAN DFPT Γ-point phonons, permittivity and Born charges with their ground state (6 atoms, 200 k-points, 2,048-point k-mesh for the density and further k-points of its own for the field's response): 2.1 min on 16 vCPUs (AMD EPYC).", "pydefect, finite-size charge corrections, 19 runs: 2 to 4 s each on 4 vCPUs, summing to 42 s.", "Its runs, timed or not, include those on the perfect crystal, and any on an element, but not those behind its hull of competing phases."]}}